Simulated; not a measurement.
{"formula": "Rb3TlTe4", "space_group": "Immm", "property": "spin–orbit splittings at the band edges", "method": {"name": "r²SCAN with spin–orbit coupling", "program": "dft", "known_error": "In our tests on 11 semiconductors with no atom heavier than tellurium, r²SCAN's split-off energies were typically 5% under the measured ones (in Carrier and Wei, arXiv:cond-mat/0403409), while its gaps are usually too narrow, and its spin splittings have had only one test against measurement (Sakano et al., arXiv:1205.3005)."}, "notes": ["The bands, and so the gap, were made self-consistent with spin–orbit coupling, with no atom moved.", "The crystal has an inversion, which with time reversal keeps every level twofold, so no band's spins are split.", "Coordinates of k are in the reciprocal axes of the conventional cell.", "The remaining notes are on the crystal's structure and ground state.", "The ground state's two gaps alone don't show whether spin–orbit coupling has inverted the bands.", "With spin–orbit coupling a gap in r²SCAN+rVV10 is usually too narrow, unless the bands are inverted, so it needn't be nearer the real one than the gap without."], "caution": "Some of these results are doubtful; see the notes after them.", "values": {"r²SCAN_gap_without_the_coupling_eV": 0.26, "r²SCAN_gap_with_the_coupling_eV": 0.11, "valence_top_at": "zone-boundary point k = (0, 0, 1)", "conduction_bottom_at": "zone-boundary point k = (0, 0.5, 0.5)", "valence_spin_splitting_meV": 0, "valence_spin_splitting_coefficient_α_eV_Å": 0, "conduction_spin_splitting_meV": 0, "conduction_spin_splitting_coefficient_α_eV_Å": 0}, "structure": {"cell": {"a": 5.273, "b": 6.995, "c": 19.716}, "sites": [["Rb", "2a", 0, 0, 0], ["Rb", "4j", 0.5, 0, 0.2986], ["Tl", "2c", 0.5, 0.5, 0], ["Te", "8l", 0, 0.3004, 0.3758]], "relaxed_in": "r²SCAN+rVV10", "starting_structure": "a calculated one from the Alexandria database"}, "ground_state": {"method": "r²SCAN+rVV10", "program": "dft", "energy_above_hull_meV_per_atom": 93, "magnetic_order": "none"}, "notes_on_the_results": {"notes": ["In so narrow a gap the coupling may have inverted the bands, which this calculation doesn't check.", "Without the coupling, the valence edge at Γ has three levels within 272 meV. With it, the second pair of levels there lies 26 meV lower than the first, and the third 465 meV lower. The closest fit to one threefold level has a split-off energy of 415 meV. That doesn't count as a value, since the fit misses one of the levels by 76 meV.", "Without the coupling, the conduction edge isn't a threefold level that lies clear of the other bands, so it gets no split-off energy.", "The remaining notes are on the crystal's structure and ground state.", "In r²SCAN+rVV10, a gap as narrow as this crystal's is often half the real one, or less."]}, "run_times": {"this_property": ["r²SCAN single point, 2 runs (8 atoms): 11 s (36 k-points) and 26 s (144 k-points) on 4 vCPUs (Intel Xeon).", "r²SCAN single point with band energies (8 atoms, 72 k-points, bands at 79 k-points): 12 s on 16 vCPUs (Intel Xeon).", "r²SCAN single point with band energies (8 atoms, 72 k-points, bands at 16 k-points): 21 s on 4 vCPUs (Intel Xeon).", "r²SCAN+SOC single point with band energies (8 atoms, 48 k-points, with a search for the band edges over many further k-points): 7.7 min on 16 vCPUs (Intel Xeon).", "Together these used 2.2 vCPU-hours."]}}